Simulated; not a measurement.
{"material": "amorphous Ge₆Se₅₆Te₃₈", "family": "infrared chalcogenide glasses", "design": {"base": "Se", "second": "Te", "second_percent": 38, "third": "Ge", "third_percent": 6, "fourth": null, "fourth_percent": 0}, "nominal_atomic_percent": {"Ge": 6.0, "Se": 56.0, "Te": 38.0}, "method": "One cell of this glass. A learned potential (a NEP) made a melt of about 100 atoms at 1400 K. The DFT code then cooled it on r²SCAN+rVV10's own forces, from 1200 to 300 K at 14 K/ps under 0.3 GPa, at Γ, with large-core PAW datasets, a cutoff of 300 eV, a smearing of 0.15 eV, steps of 10 fs and a loose convergence of the electrons. It then relaxed the atoms and the volume at 0 K, with its usual datasets. One cell's values scatter about the glass's. The load was chosen to bring six trial glasses near their measured densities when a learned potential cooled them. So fast a quench leaves more disorder than a real glass has, and the composition may really crystallise or unmix. The DFT code calculated the cells in r²SCAN+rVV10 at Γ, without spin. A cell counts as relaxed if no force is over 0.15 eV/Å. A learned potential proposes how the ions follow a strain or a field, and directions in which it slides are pinned. That can leave one cell's modulus a fifth too high. The moduli are Voigt's averages, an upper bound. Neighbours are counted within 0.4 Å of the sum of their covalent radii but not across four-membered rings, and their means are over the atoms. The mean bond length averages each kind of bond's median. The formation energy is from the elements' crystals, in the same build and at the same cutoff but on their own k-meshes, with no correction. The electrons' responses are plain r²SCAN's. ε∞ and the Born charges are by perturbation theory, on a shifted 2×2×2 mesh. The spectrum is the DFT code's, of independent electrons on a 2×2×2 mesh, with the empty bands raised by HSE06's shift. Tauc's line is fitted where α is 100,000 to 400,000 per cm. The index is at 1550 nm, from that spectrum alone. The index leaves out the defects' absorption, below the Tauc gap or under 0.25 eV in r²SCAN. From that cut up to the foot of the range of Tauc's fit, or to 0.2 eV above the cut if that is higher, ε₂ is capped by a curve of Tauc's form, (1 − cut/E)², which is scaled to meet the spectrum there, so that ε₂ falls to zero with no step. That shape is a choice. The cut, and the share of ε₂ that the cap keeps, are the whole glass's. A nearly gapless cell's index can be a fifth from the others'. In plain r²SCAN this cell's gap is 0.94 eV at Γ, but 0.80 eV on the spectrum's mesh, so a gap at Γ overstates its band gap.", "check_against_measurements": "None of these values has been checked against measurements.", "atoms_in_the_cell": {"Ge": 6, "Se": 56, "Te": 38}, "density_g_per_cm3": 4.968, "youngs_modulus_gpa": null, "mean_coordination": 2.24, "mean_bond_length_angstrom": 2.549, "formation_energy_ev_per_atom": 0.033, "static_dielectric_constant": 17.875, "refractive_index": 3.305, "tauc_gap_ev": 1.182, "bulk_modulus_gpa": null, "shear_modulus_gpa": null, "electronic_dielectric_constant": 10.879, "hse06_gap_between_levels_at_gamma_ev": 1.339, "failures": [], "structure_relaxed_by_dft": {"cubic_cell_side_angstrom": 14.804, "positions_angstrom": {"Ge": [[4.776, 1.479, 0.794], [13.977, 14.656, 9.773], [3.584, 8.764, 8.282], [14.358, 3.42, 9.721], [5.32, 4.881, 4.726], [1.749, 2.009, 1.535]], "Se": [[6.959, 4.822, 11.339], [6.673, 5.227, 2.791], [14.396, 5.312, 8.334], [3.718, 11.143, 8.419], [6.54, 1.642, 2.293], [1.163, 13.68, 6.523], [12.637, 7.302, 3.3], [4.334, 1.253, 11.966], [9.195, 10.814, 7.748], [3.105, 5.004, 3.926], [13.083, 0.2, 11.966], [3.17, 11.448, 4.089], [12.102, 12.844, 1.779], [7.215, 12.746, 4.127], [10.389, 14.333, 8.592], [5.842, 6.546, 6.39], [7.982, 9.479, 10.351], [10.937, 4.565, 0.297], [5.921, 1.885, 10.362], [14.788, 9.782, 8.239], [4.087, 8.131, 6.015], [11.983, 1.988, 2.483], [13.804, 10.893, 13.729], [1.167, 1.972, 3.907], [9.223, 13.105, 10.174], [12.716, 7.449, 10.531], [1.42, 7.992, 13.711], [2.722, 4.907, 10.599], [12.831, 3.912, 11.526], [6.315, 2.923, 5.751], [10.871, 2.024, 6.164], [14.436, 9.01, 0.226], [0.342, 6.029, 13.01], [1.526, 14.307, 9.953], [2.081, 13.529, 4.365], [4.955, 7.603, 9.825], [10.428, 11.368, 5.791], [5.389, 11.745, 6.813], [8.951, 14.707, 11.919], [13.107, 12.668, 8.757], [1.625, 2.906, 10.867], [9.535, 7.567, 5.724], [8.554, 7.316, 0.452], [8.413, 3.104, 8.888], [6.737, 7.675, 13.766], [1.454, 8.176, 9.16], [3.99, 4.513, 8.517], [5.812, 0.534, 13.697], [11.559, 1.935, 11.446], [14.511, 10.402, 4.262], [3.42, 3.443, 0.634], [8.72, 3.258, 12.198], [10.64, 10.38, 0.444], [3.008, 14.764, 1.47], [6.181, 7.537, 2.793], [13.625, 1.661, 8.295]], "Te": [[5.252, 0.905, 4.637], [6.293, 10.991, 11.436], [8.211, 10.815, 0.777], [6.183, 14.475, 9.032], [2.324, 13.059, 13.437], [8.274, 13.649, 0.892], [7.052, 9.763, 6.769], [7.677, 10.324, 3.628], [2.202, 7.802, 2.956], [8.566, 1.079, 7.407], [1.541, 10.474, 2.302], [14.479, 12.954, 0.256], [10.268, 6.49, 3.519], [12.431, 9.921, 2.777], [2.665, 2.874, 7.216], [14.693, 5.054, 0.59], [5.612, 5.409, 13.323], [9.811, 2.173, 3.848], [8.708, 3.323, 14.667], [11.523, 4.763, 7.387], [14.316, 3.831, 4.389], [10.34, 13.952, 13.944], [8.741, 5.301, 7.152], [9.603, 13.58, 4.88], [13.36, 13.448, 6.304], [11.361, 7.457, 8.299], [12.024, 9.882, 10.866], [14.419, 2.388, 0.099], [4.268, 7.736, 1.077], [10.508, 6.703, 13.699], [4.059, 0.119, 7.301], [1.241, 12.041, 11.061], [4.241, 9.13, 11.863], [9.746, 9.707, 12.35], [13.327, 14.664, 3.093], [3.571, 10.806, 14.531], [13.382, 8.566, 6.518], [1.336, 5.24, 6.08]]}}, "notes_on_the_results": {"why_null": "Values of youngs_modulus_gpa, bulk_modulus_gpa and shear_modulus_gpa that aren't known to be sound are left out."}, "run_times": ["melt and quench on a learned NEP in LAMMPS, and an anneal on PET-MAD-S 1.6, of which only 4 hot melts are used here, 6 runs (100 atoms): 713 to 982 s each on 4 vCPUs (AMD EPYC, Intel Xeon).", "r²SCAN+rVV10 dynamics in the DFT code, for one of a quench's four stages, 16 runs (100 atoms): 165 to 288 s each on one H100.", "r²SCAN+rVV10 relaxation, 4 runs (100 atoms): 162 to 971 s each on 8 vCPUs (AMD EPYC, Intel Xeon).", "r²SCAN optical spectrum and HSE06 levels in the DFT code, 4 runs (100 atoms): 129 to 469 s each on 16 vCPUs (AMD EPYC, Intel Xeon).", "r²SCAN+rVV10 elastic constants in the DFT code, with the ions' moves proposed by the learned potential PET-MAD-S 1.6, 4 runs (100 atoms): 242 to 366 s each on 16 vCPUs (AMD EPYC).", "r²SCAN response to a field in the DFT code, 4 runs (100 atoms): 22 to 37 s each on one H100.", "r²SCAN+rVV10 force constants in the DFT code, along moves proposed by the learned potential PET-MAD-S 1.6, 4 runs (100 atoms): 156 to 201 s each on 16 vCPUs (AMD EPYC, Intel Xeon)."]}